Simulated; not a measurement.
{"formula": "Na2Ca2F7", "space_group": "P-4m2", "property": "band gap", "method": {"name": "HSE06, without phonons or spin–orbit coupling", "program": "dft", "known_error": "We have no test on such magnets, and in our tests on 44 magnetic insulators of 3d metals HSE06 missed the measured gap by 0.7 eV on average."}, "notes": ["The remaining notes are on the crystal's structure and ground state.", "r²SCAN can choose the wrong magnetic order, or give one to a crystal that really has none."], "caution": "The crystal's structure or ground state is in some doubt; see the notes after the results.", "structure": {"cell": {"a": 3.955, "c": 9.609}, "sites": [["Na", "2g", 0, 0.5, 0.3757], ["Ca", "2g", 0, 0.5, 0.8599], ["F", "1a", 0, 0, 0], ["F", "1b", 0.5, 0.5, 0], ["F", "1c", 0.5, 0.5, 0.5], ["F", "2e", 0, 0, 0.2782], ["F", "2f", 0.5, 0.5, 0.2692]], "relaxed_in": "r²SCAN", "starting_structure": "a calculated one from the Alexandria database"}, "values": {"band_gap_eV": 1.79, "gap_type": "direct", "valence_top_at": "Z", "conduction_bottom_at": "Z", "least_direct_gap_eV": 1.79, "sizes_of_the_largest_moments_within_atomic_spheres_μB": {"F": 0.56}}, "ground_state": {"method": "r²SCAN", "program": "dft", "energy_above_hull_meV_per_atom": 62, "band_gap_eV": 0.72, "magnetic_order": "ferromagnetic", "kind_of_order_is_decided_in_this_method": false}, "notes_on_the_results": {"notes": ["Both edges belong to the minority spin.", "The remaining notes are on the crystal's structure and ground state.", "The magnetic order is undecided, since the lowest states are too close to rank with confidence.", "The gap depends on the order: in r²SCAN and on the same k-points, another state, with opposed spins and no net moment, has a gap that is 0.06 eV wider."]}, "run_times": {"this_property": ["HSE06 single point with band energies (11 atoms, 64 k-points, bands at 1 k-point, spin-polarised): 35 s on 16 vCPUs (Intel Xeon)."]}}